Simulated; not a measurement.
{"material": "amorphous Bi₃₄Ti₇Te₅₉ oxide", "nominal_atomic_percent": {"Bi": 12.01, "O": 64.66, "Te": 20.85, "Ti": 2.47}, "how_its_cells_were_made": "The learned potential PET-MAD-S 1.6 cooled 6 melts of about 100 atoms (starting temperature 3500 to 4100 K) at 77 to 90 K/ps, with its pressure corrected to DFT's, to 45% of their starting temperature, and then to 300 K in a few ps. VASP, in r²SCAN+rVV10 without spin, then relaxed each glass's atoms and volume at 0 K. Springs kept the hot anions from pairing. So fast a quench leaves more disorder than a real glass has, and the composition may really crystallise or unmix.", "cell": "Number 5 of 6. One cell's values scatter about the glass's.", "atoms_in_the_cell": {"Bi": 12, "O": 64, "Te": 21, "Ti": 2}, "structure": {"method": "A learned potential's quench, last relaxed in r²SCAN+rVV10 by our DFT code.", "cubic_cell_side_angstrom": 11.776, "positions_angstrom": {"Bi": [[4.29, 10.12, 6.9], [10.2, 7.89, 7.33], [9.83, 1.88, 9.42], [5.22, 6.71, 4.87], [6.21, 7.75, 1.2], [1.06, 9.96, 6.21], [11.42, 6.87, 4.09], [9.55, 9.29, 10.52], [7.67, 9.03, 4.84], [1.46, 6.97, 11.19], [3.32, 10.85, 2.92], [5.06, 1.79, 8.54]], "O": [[3.25, 3.15, 0.1], [3.62, 6.38, 11.69], [10.82, 3.1, 7.98], [6.24, 5.67, 0.35], [0.79, 4.89, 7.12], [5.89, 2.49, 5.75], [9.08, 0.81, 1.17], [6.45, 6.31, 6.79], [10.85, 2.61, 0.13], [5.08, 1.46, 10.68], [8.36, 7.67, 0.25], [11.1, 10.73, 11.17], [0.75, 7.46, 6.01], [7.81, 3.07, 0.59], [4.46, 6.75, 2.62], [2.99, 2.29, 6.29], [6.21, 3.64, 9.01], [7.37, 6.21, 9.34], [5.72, 8.92, 5.82], [7.66, 2.63, 3.54], [4.62, 6.52, 8.93], [2.73, 1.92, 9.0], [6.22, 4.86, 4.3], [2.24, 5.64, 3.9], [4.27, 9.39, 1.21], [5.61, 8.47, 10.9], [1.02, 3.13, 4.43], [8.21, 10.37, 0.07], [8.32, 5.39, 2.12], [8.45, 1.49, 7.69], [8.99, 11.19, 9.26], [2.72, 0.93, 3.94], [2.4, 5.21, 9.64], [5.19, 0.52, 3.54], [10.0, 10.79, 3.71], [9.96, 5.79, 7.82], [11.73, 9.78, 8.7], [10.05, 7.59, 2.47], [0.97, 4.74, 0.43], [2.57, 8.9, 10.79], [1.74, 7.06, 1.68], [0.25, 0.47, 5.04], [10.88, 1.55, 2.92], [8.9, 3.96, 9.79], [6.32, 11.75, 8.78], [0.99, 11.26, 2.55], [2.42, 8.72, 7.54], [6.76, 10.03, 3.11], [3.37, 0.34, 0.95], [0.57, 6.98, 8.68], [9.82, 7.49, 5.3], [10.05, 11.0, 6.5], [0.32, 8.93, 3.76], [6.82, 7.43, 3.79], [2.07, 11.52, 7.49], [7.67, 11.68, 5.04], [2.98, 10.0, 5.21], [3.85, 3.34, 4.1], [6.22, 0.15, 0.91], [8.13, 8.35, 7.76], [1.38, 2.33, 1.8], [4.7, 0.33, 6.25], [10.95, 7.84, 11.67], [0.1, 0.81, 9.13]], "Te": [[2.49, 4.09, 5.14], [1.94, 6.83, 7.39], [10.1, 0.44, 5.1], [9.74, 2.57, 1.66], [7.91, 11.43, 7.74], [7.76, 4.53, 8.43], [9.77, 6.61, 0.88], [4.18, 5.23, 10.24], [11.3, 10.06, 2.47], [6.84, 4.37, 1.61], [4.53, 1.77, 0.67], [7.71, 0.38, 11.59], [0.73, 10.93, 9.9], [2.99, 5.7, 2.05], [6.4, 7.5, 8.25], [1.57, 1.59, 7.59], [1.25, 2.95, 0.02], [4.23, 9.73, 11.15], [7.28, 3.57, 5.1], [11.42, 4.83, 8.6], [7.06, 0.11, 3.26]], "Ti": [[4.3, 1.56, 5.0], [0.97, 1.53, 3.43]]}}, "density": {"method": "The volume that VASP's r²SCAN+rVV10 gave after the learned potential's quench.", "known_error": "It was 4% from the measured density (root mean square) in 45 oxide glasses and dense films.", "g_per_cm3": 6.41}, "thermal_conductivity": {"method": "Calculated by the harmonic theory of Allen and Feldman, in r²SCAN+rVV10 without spin, by our plane-wave PAW DFT code. That relaxed the cell's atoms again at its volume, to 0.003 eV/Å, and found its force constants by perturbation theory, at 500 eV and Γ. They were interpolated to 4×4×4 wavevectors, with the long-ranged forces of the Born charges. A mode's diffusivity sums its couplings to the others by the heat flux, and we gave that sum's delta function a Gaussian's standard deviation of 0.84 meV, which is four spacings of the lower half of the modes. The modes have Bose–Einstein statistics, and the structure is frozen at every temperature. Anharmonicity, the long free paths of sound waves, any electrons' heat and a film's interfaces are left out.", "known_error": "It usually reads low, and it failed its check on films. For about 55 bulk oxide glasses at room temperature, it gave a median 0.8 of the measured value, and 0.65 to 1.1 for eight in ten. About a quarter of those were measured as diffusivities, which we multiplied by our own heat capacities. For 19 oxide and nitride films the median was 0.8 too, but that range was 0.5 to 1.6, and it predicted the changes between one laboratory's films no better than assuming none. In–Zn and In–Ga–Zn oxides read 0.45 to 0.75, and no oxide of Hf or Zr could be checked. Other temperatures are nearly unchecked, and the cold values can be much lower still, as Si₃N₄'s was at 100 K.", "at_300_k_w_per_m_k": 0.47, "along_x_y_and_z_at_300_k_w_per_m_k": [0.546, 0.43, 0.434], "by_temperature_w_per_m_k": {"100 K": 0.279, "150 K": 0.354, "200 K": 0.406, "250 K": 0.443, "300 K": 0.47, "400 K": 0.504, "500 K": 0.523, "600 K": 0.534}}, "dielectric_response": {"method": "Perturbation theory in r²SCAN+rVV10 by our DFT code, on a shifted 2×2×2 mesh, with the ions' part from the harmonic modes at Γ. One soft mode can dominate that part in a cell.", "known_error": "These weren't themselves checked against measurements. In 356 oxide cells both constants were a median 2% above those of a method in VASP, whose static constant erred by about 25% against measured oxides. That one was 1.6 to 1.8 times too high for five of nine films with much La or Zr, and only 0.4 to 0.6 of the four highest measured constants, those of Nb₂O₅, SrTa₂O₆, LaLuO₃ and a bismuth borate.", "electronic_dielectric_constant": 4.74, "static_dielectric_constant": 23.1, "mean_born_charges_e": {"Bi": 4.33, "O": -2.3, "Te": 4.01, "Ti": 5.6}}, "run_times": ["r²SCAN+rVV10 relaxation, perturbation theory with a field and Allen–Feldman sums in our DFT code (99 atoms): 794 s on 16 vCPUs (AMD EPYC)."]}